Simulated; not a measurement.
{"formula": "NaSrFe4As4", "space_group": "Cmmm", "property": "electric field gradients and quadrupole couplings", "method": {"name": "r²SCAN", "program": "dft", "known_error": "In our tests on 74 crystals, none a known magnet or with a U, 83 quadrupole couplings lay typically 10% from the measured ones, but small ones can be far off, and in four salts with nearly degenerate d orbitals Fe's Mössbauer splittings were mostly 1.6 to 3 times too large."}, "notes": ["The gradients are for atoms at rest. Vzz is the tensor's principal value of largest size. A coupling is the size of eQVzz/h, for the isotope's tabulated quadrupole moment Q (Stone, IAEA, INDC(NDS)-0833, 2021). A site's number counts its element's sites in the structure's order.", "The gradients are those of the magnetic state, whose order, uneven filling of the orbitals or slight distortion can give a site a gradient or an asymmetry that the structure's symmetry forbids. Where it makes a site's atoms differ, the largest is given. An NQR line leaves out the hyperfine field of that order, which would split it.", "The remaining notes are on the crystal's structure and ground state.", "r²SCAN puts the magnetic metals Cr, Fe and Co too low in energy beside many of their compounds, so one that has been made can seem unstable, most of all where that element is among its competing phases.", "In square sheets of Fe in tetrahedra, r²SCAN gives moments that are too large, and often a gap. Real crystals with such sheets are mostly metals, with smaller moments or, as in FeSe and LiFeAs, no magnetic order.", "r²SCAN can give a metal moments that are too large, or that the real one lacks, and can choose the wrong order."], "caution": "Some of these results are doubtful; see the notes after them.", "structure": {"cell": {"a": 5.646, "b": 13.01, "c": 5.346}, "sites": [["Na", "2a", 0, 0, 0], ["Sr", "2c", 0.5, 0, 0.5], ["Fe", "8m", 0.25, 0.25, 0.2627], ["As", "4i", 0, 0.3575, 0], ["As", "4j", 0, 0.1339, 0.5]], "relaxed_in": "r²SCAN", "starting_structure": "a calculated one, made by putting other elements into a structure from the Materials Project or the Crystallography Open Database and relaxing it with the learned potential PET-OMat"}, "values": {"sites": {"Na": {"Vzz_1e21_V_per_m2": 0.38, "asymmetry": 0.28, "isotope": "23Na", "quadrupole_coupling_size_MHz": 0.965, "highest_NQR_line_MHz": 0.489}, "Sr": {"Vzz_1e21_V_per_m2": -1.91, "asymmetry": 0.37, "isotope": "87Sr", "quadrupole_coupling_size_MHz": 14.1, "highest_NQR_line_MHz": 2.33}, "Fe": {"Vzz_1e21_V_per_m2": 3.0, "asymmetry": 0.89}, "As1": {"Vzz_1e21_V_per_m2": -3.93, "asymmetry": 0.57, "Vzz_axis": "along b", "isotope": "75As", "quadrupole_coupling_size_MHz": 29.5, "highest_NQR_line_MHz": 15.5}, "As2": {"Vzz_1e21_V_per_m2": -1.68, "asymmetry": 0.05, "Vzz_axis": "along c", "isotope": "75As", "quadrupole_coupling_size_MHz": 12.6, "highest_NQR_line_MHz": 6.32}}}, "ground_state": {"method": "r²SCAN", "program": "dft", "energy_above_hull_meV_per_atom": 1, "magnetic_order": "antiferromagnetic"}, "notes_on_the_results": {"notes": ["By Löwdin's projections, As1's p orbital along the axis of Vzz holds 1.41 electrons, and the two across it 1.36 each on average; As2's p orbital along the axis of Vzz holds 1.41 electrons, and the two across it 1.35 each on average. These counts move charge from anions to cations, so they compare only between sites with like neighbours, and to about 0.03 electron. In our tests an imbalance of under 0.2 electron followed the gradient poorly.", "At Na, Sr and Fe, a coarser mesh of k-points may change the gradient by up to a quarter, or by 0.04 × 10²¹ V/m² where it is small.", "Where the asymmetry is near 1, Vzz's sign and axis say little."]}, "run_times": {"this_property": ["r²SCAN single point with electric field gradients, 2 runs (20 atoms, spin-polarised): 41 s (240 k-points) and 60 s (480 k-points) on 16 vCPUs (Intel Xeon).", "r²SCAN single point (20 atoms, 240 k-points, spin-polarised): 29 s on 16 vCPUs (AMD EPYC).", "Together these used 35 vCPU-minutes."]}}